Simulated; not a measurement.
{"series": "AlH3(N(CH3)3)* → AlH2(N(CH3)3)* + H* on θ-CuAl₂(001)", "what_changes": "the layer that covers the face", "about": "These values are gathered from the members' own records, and the series may have further members that aren't given here. A pair of members is compared in the methods that have both. The methods disagree on it if two put it in opposite orders, each by more than any stated margin, and it's otherwise too close to tell if one is within that margin. Signs are counted likewise. A percentage is null where the mean size is within the margin. Agreement between methods doesn't show that they're right.", "quantities": [{"quantity": "the top above the free molecule, in eV", "methods_and_checks": ["Plane-wave PAW DFT. rev-vdW-DF2 made the structures and vibrations, from starts that learned potentials proposed, and r²SCAN+rVV10, optB88-vdW and RPBE are single points on those structures. optB88-vdW is close kin to rev-vdW-DF2, so their agreement shows little. RPBE has no dispersion, so it binds large fragments too weakly, to the slab and to each other. A star marks what is adsorbed. Energies are electronic, with no zero-point energy unless they say so. PET-MAD ran with D3 dispersion. A covered cell keeps its whole layer, and no barrier to getting through that is counted. Against 15 barriers of small molecules on Ru, Rh, Ir and NiAl, derived from measurements (three are those of functionals that match molecular beams, one of them RPBE), the mean absolute error was 0.41 eV (46% of the mean size) in rev-vdW-DF2, 0.50 (55%) in r²SCAN+rVV10, 0.35 (39%) in optB88-vdW and 0.16 (18%) in RPBE. On average rev-vdW-DF2 put the 7 from the gas 0.56 eV (77%) too low, the 5 splittings on the surface 0.29 eV (31%) too low and the 3 recombinations 0.28 eV (22%) too high. In rev-vdW-DF2, 29 differences between them of over 0.2 eV (0.87 on average) were 58% off, and 86% had the right sign. So rev-vdW-DF2 missed our pass mark (0.2 eV and 25%, with differences under 50% off and 85% right in sign). RPBE met it. Trends between faces are barely tested. No measured case had a halogen, a precursor or a large ligand, or was on Mo or a silicide. That check is of clean faces. Among spectators only two values were checked, water's binding among O on Ru and CO's barrier to burning among O on Rh (with 0.44 of a layer, against the measured 0.5), and the mean absolute error was 0.18 eV (20% of the mean size) in rev-vdW-DF2, 0.33 (37%) in r²SCAN+rVV10, 0.18 (21%) in optB88-vdW and 0.27 (30%) in RPBE. These are too few for a pass."], "members": [{"member": "none", "rev-vdW-DF2": -1.1, "r²SCAN+rVV10": -1.36, "optB88-vdW": -1.04, "RPBE": -0.39}, {"member": "iPr-amd*, 1 in the cell, or 0.5 a nm² (iPr-amd is N,N'-diisopropylacetamidinate, C8H17N2)", "rev-vdW-DF2": -1.01, "r²SCAN+rVV10": -1.16, "optB88-vdW": -0.95}, {"member": "acac*, 2 in the cell, or 1.1 a nm² (acac is acetylacetonate, C5H7O2)", "rev-vdW-DF2": -1.09, "r²SCAN+rVV10": -1.34, "optB88-vdW": -1.04, "RPBE": -0.18}, {"member": "dmap*, 2 in the cell, or 1.1 a nm² (dmap is 1-dimethylamino-2-propoxide, C5H12NO)", "note": "Its own record lists doubts.", "rev-vdW-DF2": -1.06, "r²SCAN+rVV10": -1.02, "optB88-vdW": -1.14, "RPBE": -0.22}, {"member": "hfac*, 2 in the cell, or 1.1 a nm² (hfac is hexafluoroacetylacetonate, C5HO2F6)", "rev-vdW-DF2": -1.55, "r²SCAN+rVV10": -1.89, "optB88-vdW": -1.57, "RPBE": -0.61}, {"member": "iPr-amd*, 2 in the cell, or 1.1 a nm² (iPr-amd is N,N'-diisopropylacetamidinate, C8H17N2)", "note": "The saddle's mode hardly changes the reacting Al–H distance, so it's mainly another motion, such as a turn, a slide or an approach to the slab.", "rev-vdW-DF2": -0.83, "r²SCAN+rVV10": -0.99, "optB88-vdW": -0.81, "RPBE": 0.21}, {"member": "Me-amd*, 4 in the cell, or 2.2 a nm² (Me-amd is N,N'-dimethylacetamidinate, C4H9N2)", "note": "Its own record lists doubts. ", "r²SCAN+rVV10": -0.58, "optB88-vdW": -0.25, "RPBE": 1.16}, {"member": "acac*, 4 in the cell, or 2.2 a nm² (acac is acetylacetonate, C5H7O2)", "note": "Its own record lists doubts. ", "r²SCAN+rVV10": -0.39, "optB88-vdW": -0.14, "RPBE": 1.12}, {"member": "dmap*, 4 in the cell, or 2.2 a nm² (dmap is 1-dimethylamino-2-propoxide, C5H12NO)", "note": "Its own record lists doubts.", "rev-vdW-DF2": -0.4, "r²SCAN+rVV10": -0.55, "optB88-vdW": -0.42, "RPBE": 1.18}, {"member": "hfac*, 4 in the cell, or 2.2 a nm² (hfac is hexafluoroacetylacetonate, C5HO2F6)", "note": "Its own record lists doubts. ", "r²SCAN+rVV10": -1.86, "optB88-vdW": -1.66, "RPBE": 0.06}, {"member": "I*, 9 in the cell, or 6.2 a nm²", "note": "Its own record lists doubts.", "rev-vdW-DF2": -0.45, "r²SCAN+rVV10": -0.5, "optB88-vdW": -0.5, "RPBE": 0.89}, {"member": "Cl*, 12 in the cell, or 8.2 a nm²", "note": "Its own record lists doubts. ", "rev-vdW-DF2": -1.51, "r²SCAN+rVV10": -1.6, "optB88-vdW": -1.75, "RPBE": -0.14}, {"member": "Al*, 23 in the cell, or 15.7 a nm²", "rev-vdW-DF2": -0.95, "r²SCAN+rVV10": -1.21, "optB88-vdW": -0.9, "RPBE": -0.13}, {"member": "Cu*, 32 in the cell, or 21.9 a nm²", "note": "Its own record lists doubts. ", "r²SCAN+rVV10": -3.06, "optB88-vdW": -2.35, "RPBE": -1.46}]}]}